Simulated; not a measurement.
{"formula": "Ag2ScInS4", "space_group": "I-4", "property": "second-order optical susceptibility", "method": {"name": "r²SCAN perturbation theory to third order, for the electrons at low frequency with the ions held", "program": "The DFT code, with our own scripts for the figures over directions", "known_error": "In our tests on 17 crystals with gaps over 1.5 eV in r²SCAN, a main entry was typically 15% from the one measured with infrared light and at worst 3 times it, in NaNO₂, and small entries were far rougher."}, "notes": ["The response has local fields but no excitons, and keeps r²SCAN's own gap, which is about 2.0 eV on its k-mesh, though a mesh can miss the band edges.", "d is half of χ⁽²⁾, in Voigt's notation with x, y and z along a, b and c. Symmetry, and Kleinman's at low frequency, gives the entries that aren't listed, and all change sign in the inverted crystal.", "A powder's d is Kurtz and Perry's root mean square over orientations, which ignores phase matching. The largest d is a size, without its sign.", "A direction in square brackets is a lattice vector's.", "The remaining notes are on the crystal's structure and ground state.", "r²SCAN puts Cu's and Ag's filled d levels too high, so such a compound's gap is typically 0.6 to 1.1 eV too narrow, and can close."], "structure": {"cell": {"a": 5.837, "c": 11.459}, "sites": [["Ag", "2a", 0, 0, 0], ["Ag", "2c", 0, 0.5, 0.25], ["Sc", "2b", 0, 0, 0.5], ["In", "2d", 0, 0.5, 0.75], ["S", "8g", 0.2352, 0.2489, 0.6241]], "relaxed_in": "r²SCAN", "starting_structure": "a calculated one from the Alexandria database"}, "values": {"powder_d_pm_per_V": 23.4, "largest_d_with_pump_and_harmonic_polarised_alike_pm_per_V": 32.0, "light_polarised_for_that_d": "along [221]", "d_pm_per_V": {"d14": 27.7, "d31": -0.57}, "refractive_indices_for_light_polarised": {"across c": 2.454, "along c": 2.445}, "miller_ratio_pm_per_V": 0.187}, "ground_state": {"method": "r²SCAN", "program": "dft", "energy_above_hull_meV_per_atom": 75, "magnetic_order": "none"}, "notes_on_the_results": {"notes": ["Miller's ratio is the powder's d over the cube of the mean linear susceptibility. The run bounds its own numerical error at 0.02 pm/V in an entry of d."]}, "run_times": {"this_property": ["r²SCAN DFPT Raman tensors and χ⁽²⁾ with their ground state (8 atoms, 4×4×4 k-mesh, further k-points of its own for the field's response): 75 s on 16 vCPUs (Intel Xeon)."]}}